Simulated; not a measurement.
{"series": "Wet etching by peracetic acid, as an oxidant, with 3 further water molecules: Si–SiH₃, with H or OH on the centre", "what_changes": "the number of OH groups on the centre", "about": "These values are gathered from the members' own records, and the series may have further members that aren't given here. A pair of members is compared in the methods that have both. The methods disagree on it if two put it in opposite orders, each by more than any stated margin, and it's otherwise too close to tell if one is within that margin. Signs are counted likewise. A percentage is null where the mean size is within the margin. Agreement between methods doesn't show that they're right.", "quantities": [{"quantity": "the free-energy barrier at 25 °C, in kJ/mol, as the largest rise from the separate reactants, their complex or an intermediate", "methods_and_checks": ["Each cluster is a free molecule, whose name gives the bond that breaks after a dash, or as atoms 1 and 2 of its SMILES, and one step's rate isn't a film's etch rate. The functionals' values are def2-TZVPD single points by PySCF 2.15.1, in SMD water unless another continuum is named, on B3LYP-D4's structures, which a learned potential proposed, and with B3LYP-D4's vibrations. Any CCSD(T) is Psi4 1.11's DLPNO, with MP2's correction to the basis limit and ωB97M-V's solvation. The separate reactants are the cluster alone, and the etchant with its waters, each at 1 mol/L but for water, which is pure. Every method's barrier is along the path whose top is the lowest found by ωB97M-V, though it may start from a minimum beside that path, and every method's highest free energy is on that same path, which needn't be the lowest by the other methods. These calculations missed their check against measurements. ωB97M-V's barriers are 13 kJ/mol (17%) off on average for molecules in water, and order 49 of 53 clearly different pairs rightly, but its differences are about as far off as the measured ones are large. Against films' etch rates it's 27 kJ/mol (30%) off for Si, Ge and their compounds, and 44 (54%) too low for metals' oxides. It orders only 24 of 35 clear pairs of films rightly, and wrongly makes nitride faster than silica in dilute HF, and Ge slower than Si in H₂O₂.", "In our oxidations by peroxides, ωB97M-V is on average 14 kJ/mol (about 12% of the barrier) above CCSD(T) at 100 highest saddles whose O–O is over 1.7 Å, by up to 49, but on average level with it at 292 shorter ones. So a barrier with a long O–O is probably too high, and its choice between two mechanisms with unlike O–O lengths is unreliable.", "The products' complex is the lowest oxidised form that was found, which may lie further steps beyond the last saddle."], "members": [{"member": "SiH₃–SiH₃", "note": "Oxidation in one step.", "ωB97M-V": 117.0, "PBE0-D3(BJ)": 103.9, "r²SCAN-D4": 75.4, "LC-ωPBE-D3(BJ)": 135.6, "CCSD(T)": 115.1, "ωB97M-V in C-PCM": 133.7}, {"member": "SiH₂(OH)–SiH₃", "note": "Oxidation in several steps.", "ωB97M-V": 84.6, "PBE0-D3(BJ)": 74.0, "r²SCAN-D4": 54.1, "LC-ωPBE-D3(BJ)": 101.8, "ωB97M-V in C-PCM": 91.7}, {"member": "SiH(OH)₂–SiH₃", "note": "Oxidation in several steps.", "ωB97M-V": 71.9, "PBE0-D3(BJ)": 64.0, "r²SCAN-D4": 48.4, "LC-ωPBE-D3(BJ)": 85.2, "ωB97M-V in C-PCM": 80.5}, {"member": "Si(OH)₃–SiH₃", "note": "Oxidation in several steps.", "ωB97M-V": 83.9, "PBE0-D3(BJ)": 82.4, "r²SCAN-D4": 75.1, "LC-ωPBE-D3(BJ)": 92.2, "CCSD(T)": 94.6, "ωB97M-V in C-PCM": 87.0}], "agreement": {"margin": 4.0, "all methods": {"on_each_member's_sign": {"agree": 4, "disagree": 0}, "on_each_pair's_order": {"agree": 4, "disagree": 1, "too_close_to_tell": 1}}, "PBE0-D3(BJ) against ωB97M-V": {"on_each_member's_sign": {"agree": 4, "disagree": 0}, "on_each_pair's_order": {"agree": 5, "disagree": 0, "too_close_to_tell": 1}, "mean_difference": -8.27, "mean_absolute_difference_as_percent_of_the_mean_size": 9.3, "mean_absolute_difference_in_changes_between_members_as_percent_of_their_mean_size": 27.6}, "r²SCAN-D4 against ωB97M-V": {"on_each_member's_sign": {"agree": 4, "disagree": 0}, "on_each_pair's_order": {"agree": 4, "disagree": 0, "too_close_to_tell": 2}, "mean_difference": -26.1, "mean_absolute_difference_as_percent_of_the_mean_size": 29.2, "mean_absolute_difference_in_changes_between_members_as_percent_of_their_mean_size": 77.5}, "LC-ωPBE-D3(BJ) against ωB97M-V": {"on_each_member's_sign": {"agree": 4, "disagree": 0}, "on_each_pair's_order": {"agree": 5, "disagree": 0, "too_close_to_tell": 1}, "mean_difference": 14.3, "mean_absolute_difference_as_percent_of_the_mean_size": 16.1, "mean_absolute_difference_in_changes_between_members_as_percent_of_their_mean_size": 25.6}, "ωB97M-V in C-PCM against ωB97M-V": {"on_each_member's_sign": {"agree": 4, "disagree": 0}, "on_each_pair's_order": {"agree": 5, "disagree": 0, "too_close_to_tell": 1}, "mean_difference": 8.87, "mean_absolute_difference_as_percent_of_the_mean_size": 9.9, "mean_absolute_difference_in_changes_between_members_as_percent_of_their_mean_size": 31.1}, "CCSD(T) against ωB97M-V": {"on_each_member's_sign": {"agree": 2, "disagree": 0}, "on_each_pair's_order": {"agree": 1, "disagree": 0}, "mean_difference": 4.4, "mean_absolute_difference_as_percent_of_the_mean_size": 6.3, "mean_absolute_difference_in_changes_between_members_as_percent_of_their_mean_size": 38.1}}}, {"quantity": "the path's highest free energy above the separate reactants at 25 °C, in kJ/mol", "methods_and_checks": ["Each cluster is a free molecule, whose name gives the bond that breaks after a dash, or as atoms 1 and 2 of its SMILES, and one step's rate isn't a film's etch rate. The functionals' values are def2-TZVPD single points by PySCF 2.15.1, in SMD water unless another continuum is named, on B3LYP-D4's structures, which a learned potential proposed, and with B3LYP-D4's vibrations. Any CCSD(T) is Psi4 1.11's DLPNO, with MP2's correction to the basis limit and ωB97M-V's solvation. The separate reactants are the cluster alone, and the etchant with its waters, each at 1 mol/L but for water, which is pure. Every method's barrier is along the path whose top is the lowest found by ωB97M-V, though it may start from a minimum beside that path, and every method's highest free energy is on that same path, which needn't be the lowest by the other methods. These calculations missed their check against measurements. ωB97M-V's barriers are 13 kJ/mol (17%) off on average for molecules in water, and order 49 of 53 clearly different pairs rightly, but its differences are about as far off as the measured ones are large. Against films' etch rates it's 27 kJ/mol (30%) off for Si, Ge and their compounds, and 44 (54%) too low for metals' oxides. It orders only 24 of 35 clear pairs of films rightly, and wrongly makes nitride faster than silica in dilute HF, and Ge slower than Si in H₂O₂.", "In our oxidations by peroxides, ωB97M-V is on average 14 kJ/mol (about 12% of the barrier) above CCSD(T) at 100 highest saddles whose O–O is over 1.7 Å, by up to 49, but on average level with it at 292 shorter ones. So a barrier with a long O–O is probably too high, and its choice between two mechanisms with unlike O–O lengths is unreliable.", "The products' complex is the lowest oxidised form that was found, which may lie further steps beyond the last saddle."], "members": [{"member": "SiH₃–SiH₃", "ωB97M-V": 117.0, "PBE0-D3(BJ)": 103.9, "r²SCAN-D4": 75.4, "LC-ωPBE-D3(BJ)": 135.6, "CCSD(T)": 115.1, "ωB97M-V in C-PCM": 133.7}, {"member": "SiH₂(OH)–SiH₃", "ωB97M-V": 84.6, "PBE0-D3(BJ)": 74.0, "r²SCAN-D4": 54.1, "LC-ωPBE-D3(BJ)": 101.8, "ωB97M-V in C-PCM": 91.7}, {"member": "SiH(OH)₂–SiH₃", "ωB97M-V": 71.9, "PBE0-D3(BJ)": 64.0, "r²SCAN-D4": 48.4, "LC-ωPBE-D3(BJ)": 85.2, "ωB97M-V in C-PCM": 80.5}, {"member": "Si(OH)₃–SiH₃", "ωB97M-V": 83.9, "PBE0-D3(BJ)": 82.4, "r²SCAN-D4": 75.1, "LC-ωPBE-D3(BJ)": 92.2, "CCSD(T)": 94.6, "ωB97M-V in C-PCM": 87.0}], "agreement": {"margin": 4.0, "all methods": {"on_each_member's_sign": {"agree": 4, "disagree": 0}, "on_each_pair's_order": {"agree": 4, "disagree": 1, "too_close_to_tell": 1}}, "PBE0-D3(BJ) against ωB97M-V": {"on_each_member's_sign": {"agree": 4, "disagree": 0}, "on_each_pair's_order": {"agree": 5, "disagree": 0, "too_close_to_tell": 1}, "mean_difference": -8.27, "mean_absolute_difference_as_percent_of_the_mean_size": 9.3, "mean_absolute_difference_in_changes_between_members_as_percent_of_their_mean_size": 27.6}, "r²SCAN-D4 against ωB97M-V": {"on_each_member's_sign": {"agree": 4, "disagree": 0}, "on_each_pair's_order": {"agree": 4, "disagree": 0, "too_close_to_tell": 2}, "mean_difference": -26.1, "mean_absolute_difference_as_percent_of_the_mean_size": 29.2, "mean_absolute_difference_in_changes_between_members_as_percent_of_their_mean_size": 77.5}, "LC-ωPBE-D3(BJ) against ωB97M-V": {"on_each_member's_sign": {"agree": 4, "disagree": 0}, "on_each_pair's_order": {"agree": 5, "disagree": 0, "too_close_to_tell": 1}, "mean_difference": 14.3, "mean_absolute_difference_as_percent_of_the_mean_size": 16.1, "mean_absolute_difference_in_changes_between_members_as_percent_of_their_mean_size": 25.6}, "ωB97M-V in C-PCM against ωB97M-V": {"on_each_member's_sign": {"agree": 4, "disagree": 0}, "on_each_pair's_order": {"agree": 5, "disagree": 0, "too_close_to_tell": 1}, "mean_difference": 8.87, "mean_absolute_difference_as_percent_of_the_mean_size": 9.9, "mean_absolute_difference_in_changes_between_members_as_percent_of_their_mean_size": 31.1}, "CCSD(T) against ωB97M-V": {"on_each_member's_sign": {"agree": 2, "disagree": 0}, "on_each_pair's_order": {"agree": 1, "disagree": 0}, "mean_difference": 4.4, "mean_absolute_difference_as_percent_of_the_mean_size": 6.3, "mean_absolute_difference_in_changes_between_members_as_percent_of_their_mean_size": 38.1}}}, {"quantity": "the free energy of the whole reaction with the neutral reagent, between separate molecules with no explicit water at 25 °C, in kJ/mol", "methods_and_checks": ["Each cluster is a free molecule, whose name gives the bond that breaks after a dash, or as atoms 1 and 2 of its SMILES, and one step's rate isn't a film's etch rate. The functionals' values are def2-TZVPD single points by PySCF 2.15.1, in SMD water unless another continuum is named, on B3LYP-D4's structures, which a learned potential proposed, and with B3LYP-D4's vibrations. Any CCSD(T) is Psi4 1.11's DLPNO, with MP2's correction to the basis limit and ωB97M-V's solvation. The separate reactants are the cluster alone, and the etchant with its waters, each at 1 mol/L but for water, which is pure.", "Against eight measured equilibria, ωB97M-V's net reactions are 28 kJ/mol (109%) too favourable for the four in which HF replaces a borate's OH, and 6 (47%) off on average for the rest."], "members": [{"member": "SiH₃–SiH₃", "ωB97M-V": -506.0, "PBE0-D3(BJ)": -476.6, "r²SCAN-D4": -483.1, "LC-ωPBE-D3(BJ)": -495.3, "CCSD(T)": -512.7, "ωB97M-V in C-PCM": -506.3}, {"member": "SiH₂(OH)–SiH₃", "ωB97M-V": -540.4, "PBE0-D3(BJ)": -511.4, "r²SCAN-D4": -519.3, "LC-ωPBE-D3(BJ)": -529.2, "CCSD(T)": -547.4, "ωB97M-V in C-PCM": -540.6}, {"member": "SiH(OH)₂–SiH₃", "ωB97M-V": -552.6, "PBE0-D3(BJ)": -524.3, "r²SCAN-D4": -533.2, "LC-ωPBE-D3(BJ)": -541.3, "CCSD(T)": -560.0, "ωB97M-V in C-PCM": -552.8}, {"member": "Si(OH)₃–SiH₃", "ωB97M-V": -550.3, "PBE0-D3(BJ)": -522.1, "r²SCAN-D4": -530.3, "LC-ωPBE-D3(BJ)": -539.9, "CCSD(T)": -558.4, "ωB97M-V in C-PCM": -550.5}], "agreement": {"margin": 4.0, "all methods": {"on_each_member's_sign": {"agree": 4, "disagree": 0}, "on_each_pair's_order": {"agree": 5, "disagree": 0, "too_close_to_tell": 1}}, "PBE0-D3(BJ) against ωB97M-V": {"on_each_member's_sign": {"agree": 4, "disagree": 0}, "on_each_pair's_order": {"agree": 5, "disagree": 0, "too_close_to_tell": 1}, "mean_difference": 28.7, "mean_absolute_difference_as_percent_of_the_mean_size": 5.3, "mean_absolute_difference_in_changes_between_members_as_percent_of_their_mean_size": 2.9}, "r²SCAN-D4 against ωB97M-V": {"on_each_member's_sign": {"agree": 4, "disagree": 0}, "on_each_pair's_order": {"agree": 5, "disagree": 0, "too_close_to_tell": 1}, "mean_difference": 20.8, "mean_absolute_difference_as_percent_of_the_mean_size": 3.9, "mean_absolute_difference_in_changes_between_members_as_percent_of_their_mean_size": 7.7}, "LC-ωPBE-D3(BJ) against ωB97M-V": {"on_each_member's_sign": {"agree": 4, "disagree": 0}, "on_each_pair's_order": {"agree": 5, "disagree": 0, "too_close_to_tell": 1}, "mean_difference": 10.9, "mean_absolute_difference_as_percent_of_the_mean_size": 2.0, "mean_absolute_difference_in_changes_between_members_as_percent_of_their_mean_size": 2.1}, "CCSD(T) against ωB97M-V": {"on_each_member's_sign": {"agree": 4, "disagree": 0}, "on_each_pair's_order": {"agree": 5, "disagree": 0, "too_close_to_tell": 1}, "mean_difference": -7.3, "mean_absolute_difference_as_percent_of_the_mean_size": 1.4, "mean_absolute_difference_in_changes_between_members_as_percent_of_their_mean_size": 3.1}, "ωB97M-V in C-PCM against ωB97M-V": {"on_each_member's_sign": {"agree": 4, "disagree": 0}, "on_each_pair's_order": {"agree": 5, "disagree": 0, "too_close_to_tell": 1}, "mean_difference": -0.225, "mean_absolute_difference_as_percent_of_the_mean_size": 0.0, "mean_absolute_difference_in_changes_between_members_as_percent_of_their_mean_size": 0.2}}}]}